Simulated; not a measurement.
{"formula": "Ca2Au7Al3", "space_group": "P2/m", "property": "optical response and colour of a metal", "method": {"name": "r²SCAN", "program": "dft", "known_error": "In our tests on 21 metals, its reflectance near 633 nm missed the measured one by 4 percentage points in the median, but by 19 to 28 in copper, TiN and AuAl₂, and in an earlier test by 38 in VN."}, "notes": ["The spectrum is that of independent particles, without local fields or spin–orbit coupling. The free electrons' damping isn't calculated, but taken as 0.1 eV. The transitions between bands are smeared by 0.1 eV, and their lifetimes, which would smooth peaks and dips, are left out.", "A reflectance is a flat surface's at normal incidence, and the colour is that of its mirror reflection in daylight. They and ε are means over polarisations. The film is free-standing and has that mean ε, and the sunlight is AM1.5G. The sphere is far smaller than the wavelength, and a value for a range is a mean over photon energy.", "r²SCAN puts the filled d bands of Au too high, so any transitions from them begin too low, in a true metal by some tenths of an eV.", "The lowest plasmon is taken as the first energy at which ε₁ rises through zero with an ε₂ under 2, or under 5 if that zero is sharp. The strongest peak of energy loss can lie far higher. Over 8 eV ε₁ often grazes zero, so the plasmon can be many eV wide, and another zero could have counted. Its energy hasn't been tested against measurement."], "structure": {"cell": {"a": 5.732, "b": 4.444, "c": 9.223, "beta": 90.12}, "sites": [["Ca", "2m", 0.2334, 0, 0.7557], ["Au", "1b", 0, 0.5, 0], ["Au", "1e", 0.5, 0.5, 0], ["Au", "1f", 0, 0.5, 0.5], ["Au", "2m", 0.2559, 0, 0.1012], ["Au", "2m", 0.2902, 0, 0.4108], ["Al", "1h", 0.5, 0.5, 0.5], ["Al", "2n", 0.2355, 0.5, 0.2485]], "relaxed_in": "r²SCAN", "starting_structure": "a calculated one, made by putting other elements into a structure from the Materials Project or the Crystallography Open Database and relaxing it with the learned potential PET-OMat"}, "values": {"unscreened_plasma_energy_of_free_electrons_eV": 5.58, "least_unscreened_plasma_energy_over_polarisations_eV": 4.79, "polarisation_of_plasmon_and_onset": "in the direction in which the crystal conducts best", "lowest_plasmon_eV": 10.64, "interband_onset_eV": null, "reflectance_percent": {"450 nm": 50, "550 nm": 67, "633 nm": 75, "650 nm": 76}, "permittivity_at_633_nm": {"ε1": -13, "ε2": 8.9}, "interband_ε2": {"0.5 eV": 107, "0.75 eV": 62, "1 eV": 33, "1.25 eV": 22, "1.5 eV": 15, "2 eV": 8.1, "3 eV": 7.1, "5 eV": 5.6}, "plasmonic_quality_−ε1/ε2_at_633_nm": 1.5, "colour_CIELAB": {"L*": 85, "a*": 3, "b*": 15, "C*": 15}, "sunlight_absorbed_by_an_opaque_piece_percent": 27, "daylight_through_a_10_nm_film_percent": 44, "width_of_hyperbolic_range_eV": 0.0, "absorption_of_a_small_sphere_in_water_um2_per_um3": {"400 to 700 nm": 30, "700 to 1350 nm": 3.1}, "mean_interband_ε2_from_800_to_2500_nm": 43}, "ground_state": {"method": "r²SCAN", "program": "dft", "energy_above_hull_meV_per_atom": 62, "magnetic_order": "none"}, "notes_on_the_results": {"notes": ["The free electrons' plasma energy is 5.58 eV (6.4 along b, 5.4 nearly perpendicular to the ab plane and 4.8 at 4° from a). The plasmon is given for light polarised in the direction in which the crystal conducts best. That polarisation's ε₁ first rises through zero at 8.33 eV, but with an ε₂ of 2.5 that is too damped to count as a plasmon. With such a loss a zero counts only if its width is under a fifth of its energy, and this one's width is more than that energy. The lowest zero that is sharp, or has little loss, is the plasmon at 10.64 eV.", "For light polarised in the direction in which the crystal conducts best, the ε₂ of the transitions between bands is already over 1 at 0.3 eV, the lowest energy that is looked at, so no onset is given. A clear window, in which it stays under 1 just above the plasmon, is looked for only where the plasmon lies under 5 eV.", "At 633 nm, depending on the polarisation, the reflectance runs from 71 to 81%, a contrast of 10 points.", "The absorption of a small sphere of it in water has no strong, clear peak between 0.5 and 5 eV, but rises to 80 μm² per μm³ by 5 eV. The sphere's plasmon needs ε₁ near −3.5 and a small ε₂.", "From 3.64 eV to 5.16 eV, ε₁ is negative for one polarisation and positive for another, and that is the widest of several such stretches. But to count as hyperbolic it has to be larger in size than ε₂ in both, and no such range is 0.05 eV wide. Within that stretch it comes nearest at 4.44 eV, where ε is −1.2 + 6.3i along b and 1.2 + 6.0i nearly perpendicular to the ab plane."]}, "run_times": {"this_property": ["r²SCAN single point with independent-particle optics (12 atoms, 240 k-points, 60-point k-mesh for the optics, 161 bands, k·p interpolation between the k-points): 39 s on 16 vCPUs (AMD EPYC)."]}}